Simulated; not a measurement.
{"formula": "Ba2SrTaO6", "space_group": "P2_1/c", "property": "magnetic moments under pressure", "method": {"name": "r²SCAN, from cells of slightly less and more volume with the shape and atoms relaxed, at 0 K", "program": "dft", "known_error": "In our tests of r²SCAN on three strongly magnetic metals, the net moment's fall with pressure was within 12% of the measured one in two of them, but three times too small in YFe₂, and in 29 crystals whose d ln m/d ln V was 1 or more, another meta-GGA found no magnetic order in half, and typically differed by a factor of two in the rest."}, "notes": ["The values leave out spin–orbit coupling.", "The remaining notes are on the crystal's structure and ground state.", "r²SCAN can give a metal moments that are too large, or that the real one lacks, and can choose the wrong order."], "caution": "The crystal's structure or ground state is in some doubt; see the notes after the results.", "structure": {"cell": {"a": 6.133, "b": 6.183, "c": 10.583, "beta": 125.06}, "sites": [["Ba", "4e", 0.2586, 0.031, 0.7492], ["Sr", "2a", 0, 0, 0], ["Ta", "2d", 0.5, 0, 0.5], ["O", "4e", 0.1999, 0.0236, 0.2777], ["O", "4e", 0.2851, 0.6949, 0.0382], ["O", "4e", 0.355, 0.2462, 0.0459]], "relaxed_in": "r²SCAN", "starting_structure": "a calculated one from the Alexandria database"}, "values": {"log_moment_slope_with_log_volume": 0.27, "hydrostatic_bulk_modulus_GPa": 103}, "ground_state": {"method": "r²SCAN", "program": "dft", "energy_above_hull_meV_per_atom": 77, "magnetic_order": "ferromagnetic", "kind_of_order_is_decided_in_this_method": false}, "notes_on_the_results": {"notes": ["With 2% less and more volume (steps of 0.02 in ln V), and the shape and atoms relaxed, in the same magnetic order, the pressure changes by +2.16 and −1.97 GPa, which is a bulk modulus of 103 GPa. Each 1% of volume changes a by 0.22%, b by 0.42% and c by 0.33%, and the angles too.", "The integral of the spin density's size, which is 0.12 μB per atom, changes by −0.53% when squeezed and by +0.53% when stretched, so d ln m/d ln V is 0.27. The net moment doesn't change.", "The remaining notes are on the crystal's structure and ground state.", "The magnetic order is undecided, since the lowest states are too close to rank with confidence.", "The crystal's carriers and moments are those of holes in its anions' p bands. A functional without exact exchange spreads such holes too far, and so can a hybrid on the same symmetric structure. A real crystal would probably trap them, on single anions or in bonds between two, and not be a magnetic metal."]}, "run_times": {"this_property": ["r²SCAN relaxation in a fixed cell, 7 runs (20 atoms, 280 k-points, spin-polarised): from 28 s (1 step) to 3.2 min (4 steps) on 16 vCPUs, summing to 11 min."]}}